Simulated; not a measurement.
{"formula": "Y6GeSe5", "space_group": "C2/m", "property": "relaxed structure and formation energy", "method": {"name": "r²SCAN", "program": "dft", "known_error": "On compounds other than oxides and halides in our tests, it missed measured formation enthalpies by 0.06 eV per atom and volumes by 1.6% on average. Its competing phases and elements may have used any of our builds. Put on one zero, their energies agreed within 0.13 meV per atom in nine of ten, but about one magnetic run in fifty ended in another state."}, "notes": ["A learned potential took the relaxation's first steps, and DFT finished it. No distortion of lower symmetry was looked for, except any that an order of spins or orbitals brings, so the crystal may be unstable against one.", "The hull is built from a list of measured and predicted phases of these elements, in the same method. Most of those were relaxed by a learned potential and then loosely by DFT, which in a few left the potential's cell as it was.", "In our tests the cohesive energies of 22 transition metals missed by 0.4 eV per atom on average, and a compound carries its elements' errors in proportion.", "The states at the Fermi level are averaged over about 0.1 eV.", "A label such as Y1 counts that element's sites, in the structure's order.", "The formation energy is relative to hcp Y (ferromagnetic in r²SCAN, unlike the real metal; the moments lower that metal by about 40 meV per Y atom), diamond Ge and trigonal Se.", "Our list of phases has no other structure of this formula, so none was compared."], "values": {"formation_energy_eV_per_atom": -1.931, "energy_above_hull_meV_per_atom": 0, "cohesive_energy_eV_per_atom": 5.37, "band_gap_eV": 0.0, "states_at_fermi_level_per_eV_per_atom": 0.4, "unenhanced_sommerfeld_coefficient_mJ_per_K2_per_mol_of_atoms": 0.93, "density_g_per_cm3": 5.7, "volume_Å3_per_atom": 24.28, "magnetic_order": "none", "dimensions_of_bonding": 3, "is_polar": false, "nearest_neighbours_Å": {"Y–Ge": 2.81, "Y–Se": 2.89}, "neighbours": {"Y1": "1 Ge at 2.81 Å and 5 Se (2 at 2.90, 2 at 2.92 and 1 at 2.99 Å)", "Y2": "1 Ge at 2.81 Å and 5 Se (1 at 2.89, 3 at 2.90 and 1 at 2.95 Å)", "Ge": "6 Y at 2.81 Å [octahedron]", "Se1": "6 Y (4 at 2.90 and 2 at 2.99 Å)", "Se2": "6 Y at 2.90 Å", "Se3": "6 Y (2 at 2.89, 2 at 2.92 and 2 at 2.95 Å)"}, "shortest_distances_of_other_pairs_Å": {"Y–Y": 3.96}, "lowest_mixture_of_other_formulas": [{"formula": "Y5GeSe4", "space_group": "I4/m", "share_of_atoms": 0.833, "formation_energy_eV_per_atom": -1.911, "structure_is_from": "Alexandria"}, {"formula": "YSe", "space_group": "Fm-3m", "share_of_atoms": 0.167, "formation_energy_eV_per_atom": -2.008, "structure_is_from": "the Materials Project"}], "energy_above_that_mixture_meV_per_atom": -4}, "structure": {"cell": {"a": 7.102, "b": 12.283, "c": 7.085, "beta": 109.45}, "sites": [["Y", "4i", 0.2406, 0, 0.7561], ["Y", "8j", 0.2417, 0.1617, 0.2428], ["Ge", "2a", 0, 0, 0], ["Se", "2d", 0, 0.5, 0.5], ["Se", "4g", 0, 0.3338, 0], ["Se", "4h", 0, 0.1701, 0.5]], "relaxed_in": "r²SCAN", "before_relaxation": {"source": "a calculated one from the Alexandria database", "space_group": "C2/m", "cell": {"a": 7.111, "b": 12.302, "c": 7.133, "beta": 109.31}, "sites": [["Y", "4i", 0.2422, 0, 0.7571], ["Y", "8j", 0.2422, 0.1619, 0.2424], ["Ge", "2a", 0, 0, 0], ["Se", "2d", 0, 0.5, 0.5], ["Se", "4g", 0, 0.3336, 0], ["Se", "4h", 0, 0.1693, 0.5]]}}, "notes_on_the_results": {"notes": ["Through its 5 Se, each Y shares edges with 8 Y, and corners with 9 Y (Y–Se–Y 86 to 180°). That count leaves out Ge.", "The relaxed crystal is itself among the listed phases, one from Alexandria.", "No lower state came from starting with parallel spins."]}, "run_times": {"relaxation_and_ground_state": ["The learned potential PET-MAD, first guess at the structure, which DFT may not use (12 atoms): 10 s on 4 vCPUs (AMD EPYC).", "r²SCAN single point, 2 runs (12 atoms): 19 s (32 k-points, spin-polarised) and 19 s (5×5×5 k-mesh, light settings) on 4 vCPUs (AMD EPYC).", "r²SCAN single point, 3 runs (12 atoms): from 10 s (288 k-points) to 11 s (5×5×5 k-mesh, spin-polarised, light settings) on 16 vCPUs (AMD EPYC), summing to 32 s.", "r²SCAN relaxation (12 atoms, 135 k-points, 4 steps): 12 s on 16 vCPUs (AMD EPYC).", "r²SCAN single point with band energies (12 atoms, 180 k-points, bands at 230 k-points): 20 s on 16 vCPUs (AMD EPYC).", "Together these used 20 vCPU-minutes."]}}